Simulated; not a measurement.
{"formula": "LaGeBO5", "space_group": "P3_1", "property": "thermal expansion", "method": {"name": "the quasi-harmonic approximation to first order (Grüneisen's relation), by finite displacements in r²SCAN", "program": "The DFT code for the forces and stresses, with our own scripts for the phonons and their sums", "known_error": "In our test of r²SCAN on 31 insulators without moments, mostly simple and all bonded in three dimensions, the mean coefficient near 300 K was typically 9% from the measured one, and nine in ten were within 20%, while the seven whose axes were compared, all uniaxial, were typically 1 × 10⁻⁶/K off along an axis and 4 at worst, which a crystal that expands more may exceed."}, "notes": ["The phonons are frozen waves at 2 special wavevectors, in supercells of up to 48 atoms, with the crystal pulled and pushed by up to 0.8%.", "The modes and the stiffness are kept as at 0 K, so above 300 K a real crystal's coefficient usually rises further than these do.", "The full quasi-harmonic approximation, which lets the crystal soften as it swells and here, as a simplification, takes each frequency as a straight line in the strain, tends to overshoot in insulators.", "The listed modes are at the volume of 0 K, and their Grüneisen parameters are for pressure from all sides. A single mode's is less sure than a group's, above all at a low frequency.", "Left out are defects, melting and other changes of phase, and any anharmonicity beyond the modes' shift with strain.", "A mean coefficient is over the directions, and at one temperature unless a range is named. The bulk moduli are Reuss's bound. Those at 0 and 300 K are the static lattice's at those temperatures' volumes, so they have only the softening that comes from swelling. The modes are grouped by frequency, and their Grüneisen parameters are weighted by heat capacity. Those, the thermal pressures and any compliances are at the volume of 0 K with zero-point motion, and the mean coefficient is the thermal pressure over three times the modulus there.", "The remaining notes are on the crystal's structure and ground state.", "The gap in r²SCAN is typically 20 to 30% too narrow, by our tests."], "values": {"mean_linear_expansion_at_300_K_1e-6_per_K": 4.2, "expansion_by_axis_at_300_K_1e-6_per_K": {"a": 1.3, "b": 1.3, "c": 10.2}, "thermal_pressure_by_axis_at_300_K_MPa_per_K": {"a": 1.4, "b": 1.4, "c": 2.9}, "compliances_at_0_K_per_TPa": {"S11 + S12": 4.4, "S13": -1.67, "S33": 5.07}, "mean_linear_expansion_by_temperature_1e-6_per_K": {"100 K": 1.7, "200 K": 3.2, "300 K": 4.2, "400 K": 4.9, "500 K": 5.3, "700 K": 5.8, "1000 K": 6.1, "1300 K": 6.2}, "mean_linear_expansion_from_300_to_1000_K_1e-6_per_K": 5.5, "fully_quasi_harmonic_expansion_at_300_K_1e-6_per_K": 4.3, "mean_gruneisen_parameter_at_300_K": 0.78, "mean_frequency_by_third_of_the_modes_cm-1": {"lowest": 150, "middle": 392, "highest": 844}, "gruneisen_parameter_by_third_of_the_modes": {"lowest": 0.8, "middle": 0.8, "highest": 0.8}, "part_of_mean_expansion_by_third_of_the_modes_1e-6_per_K": {"lowest": 2.0, "middle": 1.6, "highest": 0.7}, "thermal_pressure_at_300_K_MPa_per_K": 1.8, "zero_point_swelling_percent_of_volume": 0.64, "volume_at_300_K_Å3_per_atom": 12.3, "density_at_300_K_g_per_cm3": 5.1, "static_bulk_modulus_GPa": 142, "bulk_modulus_at_0_K_GPa": 139, "bulk_modulus_at_300_K_GPa": 138, "heat_capacity_at_constant_pressure_at_300_K_J_per_K_mol_atoms": 16.8, "specific_heat_at_300_K_J_per_g_K": 0.443, "calculated_wavevectors": [{"at": "A", "percent_of_zone": 25.0, "modes_as_cm-1_and_gruneisen_parameter": [[63, -0.3], [66, 0.4], [66, 0.4], [81, 1.1], [98, 0.3], [98, 0.3], [121, 1.7], [128, 1.5], [128, 1.5], [132, -0.6], [143, 0.5], [143, 0.5], [154, 1.0], [160, 2.0], [161, 0.5], [161, 0.5], [178, 2.77], [178, 2.77], [203, 0.81], [204, -0.18], [204, -0.18], [218, 0.91], [239, 0.63], [239, 0.63], [247, -0.1], [265, 0.97], [265, 0.97], [277, 0.38], [277, 0.38], [297, 0.22], [312, 0.69], [312, 0.69], [322, 0.78], [346, 0.97], [346, 0.97], [356, 1.08], [386, 0.92], [386, 0.92], [387, 1.35], [425, 1.14], [425, 1.14], [478, 0.58], [478, 0.58], [481, 0.89], [523, 0.73], [595, 0.37], [595, 0.37], [616, 0.87], [617, 0.77], [617, 0.77], [700, 0.84], [720, 0.77], [720, 0.77], [749, 0.72], [769, 0.93], [769, 0.93], [780, 0.8], [798, 0.92], [831, 0.85], [831, 0.85], [848, 1.19], [850, 1.02], [850, 1.02], [871, 0.8], [871, 0.8], [930, 0.77], [945, 0.83], [945, 0.83], [1022, 0.57], [1041, 0.66], [1093, 0.65], [1093, 0.65]]}, {"at": "L", "percent_of_zone": 75.0, "modes_as_cm-1_and_gruneisen_parameter": [[67, -3.2], [73, -1.9], [86, 2.1], [101, 2.0], [105, 0.7], [108, 1.2], [113, 0.7], [120, 1.1], [124, 1.0], [128, 1.1], [133, 1.3], [138, 1.5], [144, 1.9], [157, 0.9], [169, 0.0], [174, 1.79], [175, 1.89], [183, 1.36], [190, 0.05], [201, 0.42], [215, -0.06], [218, 1.17], [236, 0.58], [251, 0.4], [259, 1.03], [264, 0.95], [281, 0.68], [288, 0.78], [292, 0.52], [297, 0.25], [301, 0.27], [314, 0.6], [320, 1.1], [334, 1.15], [346, 0.92], [366, 1.05], [372, 1.17], [374, 0.85], [382, 0.98], [435, 1.06], [452, 0.87], [457, 1.22], [475, 0.6], [480, 0.62], [522, 0.67], [591, 0.38], [594, 0.38], [611, 0.82], [614, 0.73], [617, 0.75], [711, 0.75], [712, 0.72], [719, 0.7], [752, 0.79], [769, 0.94], [773, 0.96], [783, 0.76], [793, 0.99], [813, 0.99], [836, 0.87], [847, 1.05], [848, 1.03], [854, 1.07], [870, 0.83], [873, 0.82], [940, 0.78], [948, 0.82], [956, 0.8], [1021, 0.57], [1052, 0.65], [1078, 0.65], [1083, 0.66]]}]}, "measured": ["Measured: volume 12.23 Å³/atom (diffraction)."], "structure": {"cell": {"a": 7.016, "c": 6.866}, "sites": [["La", "3a", 0.0017, 0.412, 0], ["Ge", "3a", 0.4207, 0.006, 0.167], ["B", "3a", 0.0144, 0.8992, 0.9736], ["O", "3a", 0.0137, 0.0571, 0.11], ["O", "3a", 0.1394, 0.6126, 0.6728], ["O", "3a", 0.1549, 0.3479, 0.3452], ["O", "3a", 0.3266, 0.1419, 0.3257], ["O", "3a", 0.5478, 0.3897, 0.6564]], "relaxed_in": "r²SCAN", "starting_structure": "a measured one from the Crystallography Open Database"}, "ground_state": {"method": "r²SCAN", "program": "dft", "energy_above_hull_meV_per_atom": 0, "magnetic_order": "none"}, "notes_on_the_results": {"notes": ["As a check, a set that samples the zone more coarsely (one special wavevector, in a supercell of 48 atoms) gives a mean coefficient of 4.3 × 10⁻⁶/K and a mean Grüneisen parameter of 0.79, both at 300 K. Along an axis the two sets' coefficients differ by up to 0.3 × 10⁻⁶/K. Both sets were chosen by the learned potentials PET-MAD and PET-OMat, which give 4.6 and 6.5 × 10⁻⁶/K for the mean coefficient at 300 K, on structures that the potentials relaxed and DFT didn't.", "In the coarser set of wavevectors, the Grüneisen parameters of the groups of modes differ by up to 0.05, and their mean frequencies by up to 1%.", "Modes with a negative Grüneisen parameter cancel 10% of what the rest adds to the mean coefficient. In the coarser set that share is 3%.", "In DFT the crystal has no imaginary mode at the wavevectors that were calculated for these numbers, near the volume that zero-point motion gives it. It is stable throughout the zone in the learned potentials PET-MAD and PET-OMat, on structures that the potentials relaxed and DFT didn't.", "A separate calculation of its harmonic spectrum, by frozen waves, found no imaginary mode at its own wavevectors."]}, "run_times": {"this_property": ["The learned potential PET-MAD, relaxation, and quasi-harmonic phonons in supercells (24-atom unit cell): 7.9 min on 4 vCPUs (AMD EPYC).", "The learned potential PET-OMat, relaxation, and quasi-harmonic phonons in supercells (24-atom unit cell): 5.7 min on 4 vCPUs (AMD EPYC).", "r²SCAN single point, 51 runs (24 atoms, 96 k-points): 15 to 98 s each on 4 vCPUs, summing to 33 min.", "r²SCAN single point, 5 runs (24 atoms, 96 k-points): 58 to 67 s each on 4 vCPUs (Intel Xeon), summing to 5.3 min.", "r²SCAN single point, 384 runs (48 atoms): from 14 s (18 k-points) to 2.5 min (24 k-points) on 16 vCPUs, summing to 2.5 h.", "Together these used 44 vCPU-hours."]}}